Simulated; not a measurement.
{"formula": "C8H9BF5NS", "space_group": "P-1", "property": "orbital make-up of the electronic states", "method": {"name": "r²SCAN+rVV10, with Löwdin's projections of the states", "program": "our DFT code", "known_error": "In our tests on 61 crystals, our DFT code and VASP agreed within 0.05 eV on a centre and 1 point on a share nine times in ten, but another choice of orbitals often changes a share by 10 to 60% of itself, and typically moves a centre by 0.1 eV, or by 0.3 for an early metal's d and 0.7 for a metal's p."}, "notes": ["Our DFT code projects the states on free atoms' orbitals, made orthogonal by Löwdin's method, and our own script averages over energy, so counts and shares are approximate.", "A shell's centre is the mean energy of the middle 80% of its filled states, over all its element's atoms, and its marks are the means around their 10% and 90% points. Its count includes its share of the bonds, so a formally empty shell has one too.", "Energies are from the valence-band top, and states are counted down to −12 eV. A shell may have gaps between its marks, so its centre is a mean and needn't be a level. Weight in a distant band can pull a mark far out, and the centre too.", "The shares of the highest filled and the lowest empty state are means over any states that are degenerate with them. Those within 0.3 eV can differ, since a flatter band nearby can outweigh that state.", "The remaining notes are on the crystal's structure and ground state.", "In a crystal of molecules, the gap in r²SCAN+rVV10 was typically 35 to 45% narrower than by G₀W₀ in our tests."], "caution": "Some of these results are doubtful; see the notes after them.", "values": {"filled_shells": {"C 2p": {"electrons_per_atom": 2.5, "centre_eV": -5.66, "lower_mark_eV": -10.0, "upper_mark_eV": -1.1}, "H 1s": {"electrons_per_atom": 0.7, "centre_eV": -4.73, "lower_mark_eV": -10.1, "upper_mark_eV": -1.8}, "B 2p": {"electrons_per_atom": 2.2, "centre_eV": -2.74, "lower_mark_eV": -6.5, "upper_mark_eV": -1.2}, "N 2p": {"electrons_per_atom": 3.5, "centre_eV": -6.42, "lower_mark_eV": -10.0, "upper_mark_eV": -2.9}, "S 3p": {"electrons_per_atom": 4.2, "centre_eV": -1.77, "lower_mark_eV": -5.8, "upper_mark_eV": -0.1}, "F 2p": {"electrons_per_atom": 5.2, "centre_eV": -6.47, "lower_mark_eV": -9.7, "upper_mark_eV": -3.7}}, "shares_within_0.3_eV_of_the_valence_band_top_percent": {"S 3p": 82, "C 2p": 5, "H 1s": 4, "N 2p": 3, "B 2p": 1, "F 2p": 1, "the rest": 4}, "shares_within_0.3_eV_of_the_conduction_band_bottom_percent": {"C 2p": 55, "F 2p": 11, "B 2p": 3, "H 1s": 2, "S 3p": 2, "the rest": 27}, "shares_of_the_highest_filled_state_percent": {"S 3p": 82, "N 2p": 5, "C 2p": 5, "H 1s": 4, "F 2p": 1, "the rest": 3}, "shares_of_the_lowest_empty_state_percent": {"C 2p": 38, "F 2p": 13, "H 1s": 4, "B 2p": 3, "S 3p": 2, "the rest": 40}}, "structure": {"cell": {"a": 5.547, "b": 9.855, "c": 9.89, "alpha": 110.79, "beta": 100.8, "gamma": 94.05}, "sites": [["C", "2i", 0.0001, 0.1779, 0.255], ["C", "2i", 0.0187, 0.2748, 0.021], ["C", "2i", 0.1544, 0.6821, 0.8935], ["C", "2i", 0.1616, 0.7306, 0.7787], ["C", "2i", 0.1672, 0.1339, 0.1645], ["C", "2i", 0.178, 0.1808, 0.0488], ["C", "2i", 0.346, 0.5841, 0.332], ["C", "2i", 0.4495, 0.8321, 0.342], ["H", "2i", 0.1556, 0.2999, 0.6778], ["H", "2i", 0.1528, 0.6004, 0.3113], ["H", "2i", 0.1807, 0.4, 0.5329], ["H", "2i", 0.2609, 0.856, 0.3425], ["H", "2i", 0.3724, 0.5136, 0.3952], ["H", "2i", 0.4028, 0.5349, 0.2277], ["H", "2i", 0.4176, 0.0677, 0.6014], ["H", "2i", 0.4591, 0.7698, 0.5181], ["H", "2i", 0.5282, 0.2186, 0.7714], ["B", "2i", 0.2076, 0.293, 0.563], ["N", "2i", 0.494, 0.2718, 0.5825], ["S", "2i", -0.0034, 0.1251, 0.4072], ["F", "2i", 0.0317, 0.3238, 0.9132], ["F", "2i", 0.3125, 0.5952, 0.9237], ["F", "2i", 0.3309, 0.6859, 0.6988], ["F", "2i", 0.328, 0.0457, 0.1889], ["F", "2i", 0.3413, 0.1366, 0.9649]], "relaxed_in": "r²SCAN+rVV10", "starting_structure": "a measured one from the Crystallography Open Database"}, "ground_state": {"method": "r²SCAN+rVV10", "program": "our DFT code", "energy_above_hull_meV_per_atom": 458, "magnetic_order": "none"}, "notes_on_the_results": {"notes": ["What a shell has below the lowest energy that is counted, as in the 2s bands of N, O and F, is left out, so its count can be short. That limit may run through a band here, so the marks and centres of C 2p and H 1s may depend on it.", "The rest of the states lies in shells that aren't named, such as most elements' outer s, or in no orbital, as between the atoms. At the lowest empty state it is so large that the named shells are a poor description.", "The remaining notes are on the crystal's structure and ground state.", "Its volume ends 7% smaller than in the measured structure from which it began. The calculation leaves out thermal and zero-point expansion."]}, "run_times": {"this_property": ["Our DFT code, r²SCAN+rVV10 single point with density of states (50 atoms, 45 k-points, 396-point k-mesh for the density of states): 99 s on 16 vCPUs (AMD EPYC)."]}}